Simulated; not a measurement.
{"formula": "SnGe3S4", "space_group": "Pm", "property": "Seebeck coefficient against doping and temperature", "of": {"carriers": "electrons"}, "method": {"name": "Boltzmann equation at a constant relaxation time, on HSE06's bands with spin–orbit coupling, as our own script fitted them to its levels and r²SCAN's", "program": "The DFT code and BoltzTraP2 26.3.1", "known_error": "In our only tests with gaps over 1 eV in r²SCAN, on three oxides and TiCoSb, whose gaps reach 2.2 eV, it fell short of all 14 measured coefficients, typically by a third. Our checks add no k-points between the lines that a note describes, so a value can occasionally be off by several times what they show, above all where many bands cross near an edge, as in a supercell."}, "notes": ["Each mass is that of one parabolic band with as many electrons and the same conductivity or Seebeck coefficient.", "The values without an axis are for grains of all orientations side by side. In so low a symmetry the axes are the conductivity's principal ones, which are found anew at each doping and temperature.", "While one sign of carrier conducts, the coefficient depends on how the relaxation time changes with energy, and not on its length. The second set of values has scattering in proportion to the density of states, which in doped crystals missed measurements by more, nearly always falling short, and sometimes had the wrong sign.", "Doping only moves the Fermi level in the static crystal's bands, which is crude at 10²¹ per cm³. Phonon drag and polarons are left out, and whether the crystal can be so doped or so heated isn't calculated.", "The remaining notes are on the crystal's structure and ground state.", "The gap in r²SCAN+rVV10 is typically 20 to 30% too narrow, by our tests."], "caution": "Some of these results are doubtful; see the notes after them.", "values": {"net_doping_per_cm3": [1e+18, 1e+19, 1e+20, 1e+21], "seebeck_coefficient_microvolt_per_K": {"300 K": [-511, -317, -143, -42], "600 K": [-607, -409, -218, -80], "900 K": [-664, -466, -273, -114]}, "seebeck_coefficient_with_scattering_by_density_of_states_microvolt_per_K": {"300 K": [-431, -243, -112, -29], "600 K": [-553, -357, -178, -47], "900 K": [-609, -412, -221, -65]}, "seebeck_coefficient_by_axis_microvolt_per_K": {"best conducting": {"300 K": [-504, -310, -138, -42], "600 K": [-598, -400, -210, -88], "900 K": [-654, -456, -263, -122]}, "second": {"300 K": [-529, -333, -148, -42], "600 K": [-616, -418, -225, -70], "900 K": [-671, -474, -279, -101]}, "third": {"300 K": [-499, -307, -144, -43], "600 K": [-612, -415, -227, -83], "900 K": [-673, -476, -283, -121]}}, "conductivity_over_relaxation_time_1e18_per_ohm_m_s": {"300 K": [0.045, 0.44, 4.3, 44], "600 K": [0.043, 0.43, 4.2, 44], "900 K": [0.043, 0.43, 4.3, 44]}, "conductivity_over_relaxation_time_by_axis_1e18_per_ohm_m_s": {"best conducting": {"300 K": [0.066, 0.65, 6.0, 53], "600 K": [0.059, 0.59, 5.7, 54], "900 K": [0.056, 0.56, 5.5, 55]}, "second": {"300 K": [0.044, 0.44, 4.6, 52], "600 K": [0.046, 0.46, 4.7, 52], "900 K": [0.048, 0.48, 4.9, 50]}, "third": {"300 K": [0.025, 0.24, 2.2, 27], "600 K": [0.023, 0.23, 2.3, 27], "900 K": [0.024, 0.24, 2.4, 27]}}, "undoped_seebeck_coefficient_microvolt_per_K": {"900 K": -259}, "undoped_seebeck_coefficient_with_scattering_by_density_of_states_microvolt_per_K": {"900 K": -553}, "undoped_seebeck_coefficient_by_axis_microvolt_per_K": {"best conducting": {"900 K": -382}, "second": {"900 K": -555}, "third": {"900 K": 213}}, "undoped_conductivity_over_relaxation_time_1e18_per_ohm_m_s": {"900 K": 0.0013}, "undoped_conductivity_over_relaxation_time_by_axis_1e18_per_ohm_m_s": {"best conducting": {"900 K": 0.0016}, "second": {"900 K": 0.0012}, "third": {"900 K": 0.0012}}, "undoped_carriers_of_each_sign_per_cm3": {"900 K": 2e+16}, "fermi_level_above_the_conduction_band_bottom_eV": {"300 K": [-0.08, -0.02, 0.06, 0.31], "600 K": [-0.22, -0.1, 0.03, 0.3], "900 K": [-0.39, -0.21, -0.02, 0.29]}, "conductivity_mass_in_electron_masses": {"300 K": [0.63, 0.63, 0.66, 0.65], "600 K": [0.66, 0.66, 0.66, 0.64], "900 K": [0.66, 0.66, 0.66, 0.64]}, "seebeck_mass_in_electron_masses": {"300 K": [1.1, 1.2, 1.2, 1.4], "600 K": [1.2, 1.2, 1.2, 1.4], "900 K": [1.3, 1.3, 1.3, 1.4]}, "highest_power_factor_over_relaxation_time_1e10_W_per_m_K2_s": {"300 K": 8.7, "600 K": 28, "900 K": 57}, "doping_at_that_power_factor_per_cm3": {"300 K": 1e+20, "600 K": 1e+21, "900 K": 1e+21}, "seebeck_coefficient_at_that_power_factor_microvolt_per_K": {"300 K": -140, "600 K": -80, "900 K": -114}, "with_a_coefficient_of_at_least_100_microvolt_per_K": {"highest_power_factor_over_relaxation_time_1e10_W_per_m_K2_s": {"600 K": 27}, "doping_at_that_power_factor_per_cm3": {"600 K": 6e+20}, "seebeck_coefficient_at_that_power_factor_microvolt_per_K": {"600 K": -101}}, "gap_of_these_bands_eV": 1.45}, "structure": {"cell": {"a": 4.435, "b": 3.693, "c": 10.702, "beta": 90.09}, "sites": [["Sn", "1a", 0, 0, 0], ["Ge", "1a", 0.2444, 0, 0.5053], ["Ge", "1b", 0.5161, 0.5, 0.2643], ["Ge", "1b", 0.7485, 0.5, 0.7528], ["S", "1a", 0.3933, 0, 0.7275], ["S", "1a", 0.8722, 0, 0.2419], ["S", "1b", 0.4016, 0.5, 0.0423], ["S", "1b", 0.8897, 0.5, 0.5353]], "relaxed_in": "r²SCAN+rVV10", "starting_structure": "a calculated one from the Open Quantum Materials Database"}, "ground_state": {"method": "r²SCAN+rVV10", "program": "dft", "energy_above_hull_meV_per_atom": 27, "magnetic_order": "none"}, "notes_on_the_results": {"notes": ["The bands are r²SCAN's, corrected by a fit to HSE06's own levels at 51 k-points. Near the edges the fit misses a point that is left out of it by about 5 meV, on average.", "The bands have a gap of 1.45 eV, against a gap of 1.23 eV in r²SCAN with spin–orbit coupling.", "Within 0.3 eV of their bottom, the conduction bands have minima at a point near k = (0, 0.36, 0) (2 valleys, in one spin–orbit branch), at a point near k = (0.1, 0.5, −0.03) (2 valleys, in one spin–orbit branch, 0.05 eV higher) and at Γ (one valley, 0.21 eV higher). Here k is in the reciprocal axes of the conventional cell. Valleys with a barrier of under 15 meV between them count as one. Where the coupling parts the spins, a valley that is named for a point may lie beside it. Where two bands cross, the interpolation can make the crossing look like a valley.", "The sums count the calculated bands' states within 1.2 eV of the band edges, with BoltzTraP2's limit on the Fermi function's argument (fd._FD_XMAX) set to 60. For the second set, our script finds the mean squared velocity at each energy in bins of 0.005 meV, on up to eight randomly shifted k-meshes.", "BoltzTraP2 interpolated the bands from 1,671 k-points that symmetry leaves distinct, and misses further points near the edges by about 1 meV. The crystal's lattice planes lie up to 10.7 Å apart, so each k-point near a band edge was put on a line of 12 across the zone, at right angles to those planes. As a check, the sums were repeated with lines of half as many, and with a Fourier series that is smoother from one line to the next, each time with other random shifts. That changes the given tables of Seebeck coefficients and conductivities by 1% or less, with a coefficient's size taken as at least 86 μV/K and at most 500.", "The undoped values hang on the gap, and the coefficient above all on the assumption that electrons and holes have the same relaxation time. At 900 K they hold only for a perfect crystal, since a real one's defects can outnumber so few carriers. At 300 and 600 K so few carriers cross the gap that they aren't given.", "The highest power factor is sought among the dopings of 10¹⁷ to 10²¹ per cm³ that give the coefficient the carriers' own sign, and leave the Fermi level within 0.5 eV of the gap. At 600 and 900 K it is still rising at one of those limits. At 600 K its coefficient is under 100 μV/K in size, so the carriers' own conduction of heat would leave a poor thermoelectric."]}, "run_times": {"this_property": ["r²SCAN single point, 2 runs (8 atoms): 8 s (60 k-points) and 16 s (210 k-points) on 4 vCPUs (AMD EPYC).", "r²SCAN single point with band energies, 3 runs (8 atoms, 60 k-points): from 11 s (bands at 20 k-points) to 30 s (bands at 108 k-points) on 4 vCPUs (AMD EPYC), summing to 65 s.", "r²SCAN+SOC single point with band energies, 9 runs (8 atoms, 60 k-points): from 5 s (bands at 9 k-points) to 55 s (bands at 148 k-points) on 16 vCPUs, summing to 3.3 min.", "Gaussian-process model of a hybrid's correction to the bands, 3 runs: 2 to 3 s each on 4 vCPUs (Intel Xeon), summing to 8 s.", "HSE06+SOC single point with band energies, 2 runs (8 atoms, 30 k-points, light settings): 70 s (bands at 17 k-points) and 1.9 min (bands at 22 k-points) on 16 vCPUs (AMD EPYC).", "r²SCAN+SOC single point with band energies, 7 runs (8 atoms, 60 k-points): from 44 s to 75 s (both of those: bands at 156 k-points) on 16 vCPUs (Intel Xeon), summing to 6.7 min.", "BoltzTraP2, band interpolation and Boltzmann transport, 3 runs (8 atoms, 16 bands): from 28 s (1,671 irreducible k-points) to 50 s (1,371 irreducible k-points) on 4 vCPUs (AMD EPYC), summing to 2.0 min.", "BoltzTraP2, band interpolation and search for valleys (8 atoms, 16 bands, 587 irreducible k-points): 8 s on 4 vCPUs (AMD EPYC).", "Together these used 3.7 vCPU-hours."]}}